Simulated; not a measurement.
{"formula": "NiMnTe4", "space_group": "P2/m", "property": "magnetocrystalline anisotropy and orbital moments", "method": {"name": "r²SCAN with spin–orbit coupling, in the projected form, by second variation, summed by tetrahedra", "program": "dft", "known_error": "On 20 ferromagnetic metals in our tests, given their measured structures and orders, it had the measured easy direction for 16 and the anisotropy constant within a factor of two for 10, but another order can reverse its sign. r²SCAN has no unique form for spins that can tilt. On 60 random magnets with small cells, in the DFT code but with smearing, older PAW data and coarser k-meshes, the spin–orbit part in its multicollinear form, which we trust less, differed from the projected form's by a median of 21%, and had the other sign for 6. In the projected form, second variation came within 10% of self-consistent runs for 56 of the 58 of those that had both."}, "notes": ["The anisotropy field is 2K/M, the magnetic hardness is √(K/μ₀M²), and the bound on the energy product is for a coercivity as large as that field.", "The anisotropy is for 0 K, and includes the dipolar energy. We haven't tested the orbital moments against measurements.", "An element's sites are numbered as they come in the structure.", "The remaining notes are on the crystal's structure and ground state.", "r²SCAN+rVV10 can give a metal moments that are too large, or that the real one lacks, and can choose the wrong order."], "values": {"anisotropy_constant_MJ_per_m3": 1.61, "anisotropy_energy_meV_per_magnetic_atom": 1.5, "easy_axis": "[1 0 0.21]", "hard_axis": "b", "direction_is_clear_of_the_k_point_error": true, "anisotropy_field_T": 15, "magnetic_hardness_parameter": 5.3, "bound_on_the_energy_product_kJ_per_m3": 14, "spin_magnetisation_T": 0.27, "orbital_moments_μB": {"spins along [1 0 0.21]": {"Ni": 0.008, "Mn": 0.062, "Te1": 0.031, "Te2": 0.015}, "spins along [−0.30 0 1]": {"Ni": 0.006, "Mn": 0.051, "Te1": 0.024, "Te2": 0.009}}}, "structure": {"cell": {"a": 5.582, "b": 3.889, "c": 6.769, "beta": 90.87}, "sites": [["Ni", "1a", 0, 0, 0], ["Mn", "1f", 0, 0.5, 0.5], ["Te", "2m", 0.2624, 0, 0.3278], ["Te", "2n", 0.2391, 0.5, 0.8493]], "relaxed_in": "r²SCAN+rVV10", "starting_structure": "a calculated one from the Alexandria database"}, "ground_state": {"method": "r²SCAN+rVV10", "program": "dft", "energy_above_hull_meV_per_atom": 35, "magnetic_order": "ferromagnetic"}, "notes_on_the_results": {"notes": ["Spin–orbit coupling is added to the collinear state by second variation. In r²SCAN the spin moments within atomic spheres are Ni 0.22, Mn 3.63, Te1 −0.11, Te2 −0.08 μB.", "The easiest direction is [1 0 0.21]. Spins along [−0.30 0 1] cost 1.48 meV per magnetic atom more, and along b, the hardest, 1.83. The barrier between the first two is K = 1.61 MJ/m³, to within about 0.05 from the k-points and how they are summed.", "In meV per magnetic atom, the energy along [−0.30 0 1] less that along [1 0 0.21] is made of +1.37 from spin–orbit coupling in second variation with smearing, +0.10 from removing the smearing and +0.00 from the dipolar fields between the atoms (without a sample's shape). Half the change in each element's spin–orbit energy is Ni +0.04, Mn +0.03, Te +0.93. That splits what two elements cause together equally between them, and would add up to the first part if second order were exact.", "Orbital moments are means over a site's atoms, projected on orthogonalised (Löwdin) atomic orbitals, in second variation, and positive where parallel to the atom's spin.", "The dipolar part is summed over the spin density of the run without spin–orbit coupling. It leaves out each atom's field on itself, taking an atom to be all the points that lie nearest to it. With touching spheres as the atoms, it would be +0.01 meV per magnetic atom, in place of +0.00.", "In its projected form, r²SCAN sees the spin density only along the direction that is being tested, so a tilt of the spins away from that direction has no exchange field.", "The finest k-mesh has 8,100 points. The directions' energies are summed on it by tetrahedra, which have no smearing but converge more slowly with the k-mesh. The density, the spin and orbital moments and the elements' shares have a Gaussian smearing of 0.1 eV. The PAW data and the cutoff, of 528 eV, are the defaults of the DFT code."]}, "run_times": {"this_property": ["r²SCAN single point (6 atoms, 300 k-points, spin-polarised): 32 s on 4 vCPUs (Intel Xeon).", "NumPy and SciPy, dipolar sum over the spin density: 3 s on 4 vCPUs (Intel Xeon).", "r²SCAN single point with force-theorem magnetic anisotropy, continued from the converged state, 2 runs (6 atoms, 300 k-points, spin-polarised): 4.0 min (2,400-point k-mesh for the non-self-consistent bands) and 10 min (8,100-point k-mesh for the non-self-consistent bands) on 4 vCPUs (Intel Xeon).", "Together these used 59 vCPU-minutes."]}}